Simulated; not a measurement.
{"formula": "Ho2HgO4", "space_group": "C2/m", "property": "dielectric response", "method": {"name": "r²SCAN perturbation theory, at 0 K", "program": "our DFT code", "known_error": "In our tests against measurements, in r²SCAN, electronic permittivities of main-group and closed-shell compounds were typically 4% too high (65 crystals), and static ones under 20 were 4% off (85, mostly measured at room temperature); in oxides with 4f in the core, three electronic ones were within 7% and four static ones under 30 were 1 to 22% off."}, "notes": ["The indices and the reflectance, at normal incidence, hold well below the gap and above the vibrations, and the polarisability is by Clausius and Mossotti's relation. A single permittivity is a mean over directions, and the single index and the reflectance follow from the mean electronic permittivity. The principal indices are listed lowest first, and the birefringence is their spread.", "Tensors have x along a and y in the plane of a and b, and a Born tensor is that of the atom at its site's listed position, with a row for each direction of the field. An element's sites are numbered in the structure's order.", "The listed frequencies are harmonic, at Γ and transverse, with each degenerate set given once. Stability away from Γ wasn't calculated.", "The values leave out spin–orbit coupling.", "The remaining notes are on the crystal's structure and ground state.", "Ho is calculated as trivalent, with its 4f electrons held in the core, so their moment and levels are left out. Its PAW file is pslibrary's, regenerated with an added f projector that was set by agreement with VASP.", "The gap in r²SCAN is usually too narrow, but the 4f levels that are left out, above all Pr's and Tb's, can really lie inside a wide gap, and make the real one narrower still.", "The ground state's values with spin–orbit coupling are our DFT code's without it, plus the changes that VASP finds in r²SCAN, since our DFT code can't add it with our PAW files that hold 4f electrons in the core."], "values": {"static_permittivity": 13.5, "electronic_permittivity": 4.44, "ionic_permittivity": 9.04, "refractive_index": 2.11, "principal_refractive_indices": [2.044, 2.083, 2.191], "birefringence": 0.147, "reflectance_below_the_gap": 0.127, "electronic_polarisability_Å3_per_formula_unit": 13.0, "static_permittivity_tensor": [[15.6, 0, -2.3], [0, 11.8, 0], [-2.3, 0, 13.0]], "electronic_permittivity_tensor": [[4.64, 0, -0.22], [0, 4.18, 0], [-0.22, 0, 4.5]], "born_charges_e": [{"site": "Ho1", "mean": 3.79, "tensor": [[3.66, 0, -0.3], [0, 3.67, 0], [0.07, 0, 4.02]]}, {"site": "Ho2", "mean": 3.85, "tensor": [[3.91, 0, 0.08], [0, 3.99, 0], [-0.16, 0, 3.64]]}, {"site": "Hg", "mean": 1.68, "tensor": [[2.31, 0, -0.55], [0, 0.97, 0], [-0.59, 0, 1.78]]}, {"site": "O1", "mean": -2.54, "tensor": [[-2.64, 0, 0.07], [0, -2.6, 0], [0.03, 0, -2.38]]}, {"site": "O2", "mean": -2.59, "tensor": [[-2.35, 0, 0.02], [0, -2.79, 0], [-0.03, 0, -2.62]]}, {"site": "O3", "mean": -2.11, "tensor": [[-2.41, 0, 0.5], [0, -1.58, 0], [0.42, 0, -2.33]]}, {"site": "O4", "mean": -2.08, "tensor": [[-2.48, 0, 0.19], [0, -1.66, 0], [0.26, 0, -2.1]]}], "infrared_active_frequencies_cm-1": [72, 73, 112, 112, 142, 178, 212, 245, 292, 294, 320, 356, 410, 466, 503, 512, 601, 663], "permittivity_that_each_adds": [0.01, 0.27, 0.0, 0.04, 1.67, 0.09, 0.33, 1.5, 1.12, 1.95, 1.15, 0.09, 0.07, 0.16, 0.03, 0.32, 0.07, 0.16], "other_optical_frequencies_cm-1": [56, 78, 96, 97, 108, 109, 150, 164, 181, 260, 280, 309, 318, 338, 357, 427, 452, 452, 585, 653, 681], "highest_polar_longitudinal_frequency_cm-1": 723}, "structure": {"cell": {"a": 13.477, "b": 3.58, "c": 10.008, "beta": 122.64}, "sites": [["Ho", "4i", 0.1188, 0, 0.4617], ["Ho", "4i", 0.3401, 0, 0.1993], ["Hg", "4i", 0.3869, 0, 0.8387], ["O", "4i", 0.0825, 0, 0.6526], ["O", "4i", 0.2669, 0, 0.3872], ["O", "4i", 0.298, 0, 0.946], ["O", "4i", 0.4653, 0, 0.7181]], "relaxed_in": "r²SCAN", "starting_structure": "a measured one from the Crystallography Open Database"}, "ground_state": {"method": "r²SCAN", "program": "our DFT code", "energy_above_hull_meV_per_atom": 0, "magnetic_order_without_4f_moments": "none"}, "notes_on_the_results": {"notes": ["Of the 9.04 that the ions add to the mean permittivity, 1.95 comes from the vibration at 294 cm⁻¹ (kinetic energy 89% O and 11% Ho), 1.67 from that at 142 cm⁻¹ (65% Ho, 24% O and 11% Hg) and 1.50 from that at 245 cm⁻¹ (76% O and 23% Ho). The lowest vibration that adds 0.1 or more is at 73 cm⁻¹ (48% Ho and 47% Hg), and adds 0.27. The polar vibrations' mean frequency, weighted by what each adds and taken over inverse squares, is 201 cm⁻¹.", "The lowest optical vibration's kinetic energy is 91% Hg, and the highest one's 93% O.", "The structure's symmetry forbids piezoelectricity."]}, "run_times": {"this_property": ["Our DFT code, r²SCAN DFPT Γ-point phonons, permittivity and Born charges with their ground state (14 atoms, 80 k-points, 480-point k-mesh for the field's response in a reduced basis): 14 min on 16 vCPUs (AMD EPYC)."]}}